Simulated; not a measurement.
{"property": "core-level binding energies and their shifts (XPS)", "surface": "Si(111), with one H on each top Si atom", "species": "ClF3 (chlorine trifluoride), after a reaction on the surface. It is split into ClF (with no bond to the surface) and 2 × F (bonded to the surface's Si). H2 came loose from the slab. Within the adsorbate 2 Cl–F bonds opened. Within the slab 2 Si–H bonds opened and 1 H–H bond formed.", "structure_from": "r²SCAN+rVV10 in our DFT code relaxed it, after a search with a learned potential. That search was for the whole adsorbate and met this product on the way, so other products may lie lower, and the barrier to it wasn't calculated. In that functional it lies at -6.10 eV from the clean slab and the free adsorbate.", "series": ["Core levels of the products of the adsorption of fluorinating gases on Si(111), with one H on each top Si atom, changing the gas", "Core levels of the products of the adsorption of the compounds MF3 on Si(111), with one H on each top Si atom, changing the central atom M", "Core levels of the products of the adsorption of ClF3 on H-ended Si, changing the face", "Core levels of the products of the adsorption of ClF3 on Si(111), changing how the surface is ended"], "slab": "The slab was cut from the bulk crystal, with 3 bilayers and an H-capped back. The lowest bilayer and its H are held. Here its cell has 54 Si, 18 H, Cl and 3 F in all, on 1.15 nm², which makes 0.87 of the added species per nm².", "definition": "A binding energy is the energy that takes one electron out of that atom's core shell, with the other electrons relaxed and the nuclei held, as in the main line of an X-ray photoelectron spectrum (XPS). It counts from the clean face's vacuum level, with the substrate's own lines held where they are on the clean face, as spectra are aligned in practice. A measured spectrum counts from the sample's Fermi level, and so lies several eV lower, so it's the distances between the lines here, the substrate's included, that compare with one. A shift is this line less the other, so that a positive one is a higher binding energy. Its initial-state part is the change in the depth of the shell's Kohn–Sham level without a hole, and its final-state part is the rest, which is negative where the hole is better screened. Satellites, multiplets and vibrations are left out.", "method": "Plane-wave PAW DFT in VASP 6.6.1, in r²SCAN, HSE06 and PBEsol, all on that one structure, with a cutoff of 450 eV, real-space projectors, Gaussian smearing of 0.05 eV, a shifted 2×2 mesh, and the Coulomb kernel cut off across the vacuum. The PAW files are Si_GW, H, Cl_GW and F. Each energy is the difference of two self-consistent total energies, with and without the hole (ΔSCF). The hole is spherical and has no spin, and the rest of the core is frozen. The runs have no spin. The electron leaves the slab. Our own classical correction turns the thin slab, with a hole in every cell, into a thick solid with one hole. It treats the hole as a charge in a layered dielectric (after Komsa and Pasquarello, Phys. Rev. Lett. 110, 095505, 2013), whose permittivity is the slab's own answer to a field in r²SCAN. With a hole the bands' fillings are held, with few or no empty bands, so VASP's warnings of too few bands and of their order are expected. The energy is minimised until a step gains under 3 meV, or for at most 16 steps (twice, if those still gain over 30), in PBEsol from the ground state's orbitals, and then in each other functional from the last one's. That aims at the state which grows out of the ground state, though where the hole pulls an empty level down, electrons can drift into it. HSE06 took one point of that mesh, plus r²SCAN's change from there to the whole mesh. Charges are Bader's, from critic2, and count the hole's own. They're only a rough guide to a shift, since a hole makes its atom's basin swell, and the border between two atoms of one element moves easily. So a species' gain of Bader electrons overstates what the hole draws from the slab, most of all where its atom is bonded to the surface. A bond here is a distance within about 0.4 Å of the sum of two covalent radii.", "scale": "The calculation gives only differences, so each functional is made to match one measured line of each element, which no shift depends on: F 1s at 694.31 eV in HF gas (as given by Beach, 1985); Cl 2p3/2 at 207.39 eV in HCl gas (as given by Beach, 1985); Si 2p3/2 at 107.1 eV in SiH4 gas (our estimate from the 107.3 eV that Ozaki et al., 2016 give for Si 2p, which we take for the doublet's centre).", "known_errors": "Our lab check was on bare and ended faces of Si, Ge, diamond and SiC, small organic molecules on Si and Ge, and bare III–V faces. r²SCAN missed 31 measured shifts between two lines of one element in one sample by 0.12 eV on average, or 25% of their mean size (HSE06 by 0.12 eV and PBEsol by 0.14 eV), and by 0.6 at most, and had the right sign in 24 of the 25 of 0.2 eV or more. It missed 6 distances between lines of unlike elements by 0.17 eV on average, or 0.06% (HSE06 by 0.16 eV and PBEsol by 0.24 eV), and by 0.3 at most. In a change of those from one species or surface to another it missed by 0.23 eV, or 25% of the changes' mean size. That met our own marks. On the molecules by which we chose the PAW files, r²SCAN's shifts differed on average from those of all-electron PySCF, whose whole core relaxes, by 0.03 eV for F (3%; 8 molecules; 0.01 eV in the final-state part alone), 0.09 eV for Cl (3%; 7 molecules; 0.03 eV in the final-state part alone) and 0.18 eV for Si (7%; 6 molecules; 0.11 eV in the final-state part alone). In tests on a few insulators and semiconductors, a line moved by 0.03 eV on average and 0.16 at most with the holes twice as far apart, at the same coverage (21 holes, in PBEsol); by 0.03 eV on average and 0.10 at most with a thicker slab (9 holes, in PBEsol); by 0.01 eV on average and 0.08 at most with a finer k-mesh (15 holes, in PBEsol); by 0.03 eV on average and 0.13 at most with a cutoff of 600 eV and exact projectors (9 holes, in r²SCAN). No shift of a surface species from a free molecule was checked against measurements, and such a one also has the error of the face's vacuum level. The lines are for this coverage, and include the field of the species in the other cells. In three PBEsol tests outside metals, a quarter of the coverage moved a line by 0.14 to 0.37 eV, or 14 to 27% of the species' change to the vacuum level. A line also depends on its structure: bonds 0.02 Å shorter moved one molecule's Hf 4f by 0.22 eV.", "substrate": {"about": "Its own lines are of a hole on one atom near the clean slab's middle, which is only 4 Å under its outermost atoms, moved by their initial-state shifts to the mean of that element's atoms there.", "binding_energy_eV": {"Si 2p3/2": {"r²SCAN": 103.99, "HSE06": 104.06, "PBEsol": 104.13}}, "electronic_permittivity_in_the_slab's_middle_in_r²SCAN": 10.8, "change_of_the_vacuum_level_from_the_clean_face's_in_r²SCAN_eV": 0.33}, "lines": [{"line": "F 1s", "atom": "F1", "which_is": "F, bonded to Si of the surface", "atoms_like_it_with_itself": 2, "bond_lengths_ang": {"surface Si": [1.61]}, "height_over_the_clean_face's_outermost_heavy_atom_ang": 1.6, "binding_energy_eV": {"r²SCAN": 690.12, "HSE06": 690.01, "PBEsol": 690.06}, "shifts": [{"from": "free ClF3's F bonded to Cl (the mean of 3 such atoms, at 693.16 eV in r²SCAN, which lie from 692.35 to 694.77)", "eV": {"r²SCAN": -3.04, "HSE06": -3.1, "PBEsol": -3.12}, "initial-state_part_in_r²SCAN_eV": -1.57, "final-state_part_in_r²SCAN_eV": -1.47}], "in_r²SCAN": {"bader_charge_without_and_with_the_hole_e": [-0.86, -0.06], "species'_gain_of_bader_electrons_with_the_hole": 0.2, "range_of_the_like_atoms'_initial-state_shifts_from_this_one_eV": [0.0, 0.13], "correction_for_the_hole's_images_already_included_eV": 2.57}}, {"line": "Cl 2p3/2", "atom": "Cl2", "which_is": "Cl in ClF (which has no bond to the surface), bonded to F", "atoms_like_it_with_itself": 1, "bond_lengths_ang": {"F": [1.65]}, "height_over_the_clean_face's_outermost_heavy_atom_ang": 3.7, "doubt": "Its energy was slow to settle, probably as electrons drifted into a level that the hole pulls down. So every functional's value may include some or all of that transfer, and a measured line may be split, or lie higher. The hole draws much of an electron from the slab, although its species has no bond to the surface. That state may be weak in a spectrum, whose main line would then lie higher.", "binding_energy_eV": {"r²SCAN": 204.24, "HSE06": 204.8, "PBEsol": 204.23}, "shifts": [{"from": "free ClF3's Cl bonded to 3 F", "eV": {"r²SCAN": -8.55, "HSE06": -8.31, "PBEsol": -8.35}, "initial-state_part_in_r²SCAN_eV": -4.55, "final-state_part_in_r²SCAN_eV": -4.0}], "in_r²SCAN": {"bader_charge_without_and_with_the_hole_e": [0.38, 0.52], "species'_gain_of_bader_electrons_with_the_hole": 0.76, "correction_for_the_hole's_images_already_included_eV": 2.45}}, {"line": "F 1s", "atom": "F3", "which_is": "F in ClF (which has no bond to the surface), bonded to Cl", "atoms_like_it_with_itself": 1, "bond_lengths_ang": {"Cl": [1.65]}, "height_over_the_clean_face's_outermost_heavy_atom_ang": 3.2, "doubt": "Its energy was slow to settle, probably as electrons drifted into a level that the hole pulls down. So every functional's value may include some or all of that transfer, and a measured line may be split, or lie higher. The hole draws much of an electron from the slab, although its species has no bond to the surface. That state may be weak in a spectrum, whose main line would then lie higher.", "binding_energy_eV": {"r²SCAN": 689.53, "HSE06": 689.84, "PBEsol": 689.52}, "shifts": [{"from": "free ClF3's F bonded to Cl (the mean of 3 such atoms, at 693.16 eV in r²SCAN, which lie from 692.35 to 694.77)", "eV": {"r²SCAN": -3.63, "HSE06": -3.27, "PBEsol": -3.66}, "initial-state_part_in_r²SCAN_eV": -0.35, "final-state_part_in_r²SCAN_eV": -3.28}], "in_r²SCAN": {"bader_charge_without_and_with_the_hole_e": [-0.43, 0.07], "species'_gain_of_bader_electrons_with_the_hole": 0.7, "correction_for_the_hole's_images_already_included_eV": 2.48}}, {"line": "Si 2p3/2", "atom": "Si4", "which_is": "surface Si bonded to 3 Si, and to F of the species", "atoms_like_it_with_itself": 2, "bond_lengths_ang": {"Si": [2.34, 2.34, 2.35], "species F": [1.61]}, "height_over_the_clean_face's_outermost_heavy_atom_ang": 0.0, "binding_energy_eV": {"r²SCAN": 105.06, "HSE06": 105.13, "PBEsol": 105.07}, "shifts": [{"from": "the substrate's own line", "eV": {"r²SCAN": 1.06, "HSE06": 1.07, "PBEsol": 0.95}, "initial-state_part_in_r²SCAN_eV": 0.67, "final-state_part_in_r²SCAN_eV": 0.39}], "in_r²SCAN": {"bader_charge_without_and_with_the_hole_e": [0.75, -0.33], "correction_for_the_hole's_images_already_included_eV": 2.34}}], "agreement_of_the_functionals": {"shifts_whose_sign_they_agree_on": 4, "shifts_whose_sign_they_disagree_on": 0, "their_mean_span": "0.20 eV, or 5% of the shifts' mean size"}, "clean_face's_top_atoms'_binding_energies_in_r²SCAN_eV": ["Si bonded to H and 3 Si, 0.0 Å deep: 104.18", "Si bonded to 4 Si, 0.8 Å deep: 104.00"], "structure": {"about": "In Å, with z along the outward normal. The atoms with lines are numbered, and the rest of the species and the slab's nearest atoms follow.", "cell_ang": [[11.531, 0.0, 0.0], [-5.766, 9.986, 0.0], [0.0, 0.0, 24.0]], "atoms": ["F1 0.00 0.00 0.00", "Cl2 -1.62 1.66 2.09", "F3 -0.26 2.43 1.58", "Si4 -0.04 0.06 -1.61", "F -3.93 0.06 0.01", "Si -3.90 0.07 -1.61", "Si -0.05 -2.16 -2.37", "Si 1.88 1.19 -2.35", "Si -1.97 1.19 -2.33", "H -3.51 0.65 3.12", "H -3.64 0.44 2.42", "H -2.01 3.46 -0.10", "H 1.87 3.40 -0.09", "Si -5.83 1.19 -2.36", "Si -3.90 -2.16 -2.36"]}, "run_times": ["the ground state of a slab in VASP, in PBEsol and then r²SCAN, with its answer to a field (76 atoms): 359 s on 16 vCPUs (AMD EPYC).", "the ground state of a slab in VASP, in PBEsol and then r²SCAN and then HSE06 (76 atoms): 317 s on 16 vCPUs (Intel Xeon).", "a core hole of a slab in VASP, in PBEsol and then r²SCAN, 4 runs (76 atoms): 235 to 622 s each on 16 vCPUs (AMD EPYC).", "a core hole of a slab in VASP, in PBEsol and then r²SCAN and then HSE06, 4 runs (76 atoms): 285 to 692 s each on 16 vCPUs (AMD EPYC, Intel Xeon).", "a core hole of a slab in VASP, in r²SCAN, 2 runs (76 atoms): 456 to 570 s each on 16 vCPUs (AMD EPYC, Intel Xeon).", "a core hole of a slab in VASP, in r²SCAN and then HSE06, 2 runs (76 atoms): 515 to 629 s each on 16 vCPUs (AMD EPYC)."]}